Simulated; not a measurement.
{"formula": "ScZr", "space_group": "Pnma", "property": "electric field gradients and quadrupole couplings", "method": {"name": "r²SCAN", "program": "dft", "known_error": "In our tests on 74 crystals, 83 quadrupole couplings of various elements lay typically 10% from the measured ones, and within 25% four times in five, though small ones can be far off."}, "notes": ["The gradients are for atoms at rest. Vzz is the tensor's principal value of largest size. A coupling is the size of eQVzz/h, for the isotope's tabulated quadrupole moment Q (Stone, IAEA, INDC(NDS)-0833, 2021)."], "caution": "Some of these results are doubtful; see the notes after them.", "structure": {"cell": {"a": 5.688, "b": 5.126, "c": 6.546}, "sites": [["Sc", "4c", 0.0833, 0.25, 0.124], ["Zr", "4c", 0.0831, 0.25, 0.6264]], "relaxed_in": "r²SCAN", "starting_structure": "a calculated one from the Open Quantum Materials Database"}, "values": {"sites": {"Sc": {"Vzz_1e21_V_per_m2": 1.67, "asymmetry": 0.65, "Vzz_axis": "along b", "isotope": "45Sc", "quadrupole_coupling_size_MHz": 8.88, "highest_NQR_line_MHz": 1.82}, "Zr": {"Vzz_1e21_V_per_m2": 5.48, "asymmetry": 0.86, "isotope": "91Zr", "quadrupole_coupling_size_MHz": 23.3, "highest_NQR_line_MHz": 6.31}}}, "ground_state": {"method": "r²SCAN", "program": "dft", "energy_above_hull_meV_per_atom": 16, "magnetic_order": "none"}, "notes_on_the_results": {"notes": ["At Zr, a coarser mesh of k-points may change the gradient by up to a quarter, or by 0.04 × 10²¹ V/m² where it is small.", "Where the asymmetry is near 1, Vzz's sign and axis say little."]}, "run_times": {"this_property": ["r²SCAN single point with electric field gradients, 2 runs (8 atoms): 9 s (1,008 k-points) and 14 s (1,980 k-points) on 16 vCPUs (AMD EPYC)."]}}